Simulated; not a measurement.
{"formula": "In4Se", "space_group": "I4/m", "property": "relaxed structure and formation energy", "method": {"name": "r²SCAN+rVV10", "program": "dft", "known_error": "On compounds with a large volume per atom in our tests, it missed measured formation enthalpies by 0.06 eV per atom and volumes by 1.7% on average. Its competing phases and elements may have used any of our builds. Put on one zero, their energies agreed within 0.13 meV per atom in nine of ten, but about one magnetic run in fifty ended in another state."}, "notes": ["A learned potential took the relaxation's first steps, and DFT finished it. No distortion of lower symmetry was looked for, except any that an order of spins or orbitals brings, so the crystal may be unstable against one.", "The hull is built from a list of measured and predicted phases of these elements, in the same method. Most of those were relaxed by a learned potential and then loosely by DFT, which in a few left the potential's cell as it was.", "The states at the Fermi level are averaged over about 0.1 eV.", "The formation energy is relative to fcc In and trigonal Se.", "Our list of phases has no other structure of this formula, so none was compared."], "caution": "Some of these results are doubtful; see the notes after them.", "structure": {"cell": {"a": 8.208, "c": 3.774}, "sites": [["In", "8h", 0.2182, 0.4114, 0], ["Se", "2a", 0, 0, 0]], "relaxed_in": "r²SCAN+rVV10", "before_relaxation": {"source": "a calculated one from the Alexandria database", "space_group": "I4/m", "cell": {"a": 8.499, "c": 3.69}, "sites": [["In", "8h", 0.2197, 0.4114, 0], ["Se", "2a", 0, 0, 0]]}}, "values": {"formation_energy_eV_per_atom": -0.147, "energy_above_hull_meV_per_atom": 115, "cohesive_energy_eV_per_atom": 2.8, "band_gap_eV": 0.0, "states_at_fermi_level_per_eV_per_atom": 0.38, "unenhanced_sommerfeld_coefficient_mJ_per_K2_per_mol_of_atoms": 0.89, "density_g_per_cm3": 7.03, "volume_Å3_per_atom": 25.43, "magnetic_order": "none", "dimensions_of_bonding": 3, "is_polar": false, "nearest_neighbours_Å": {"In–Se": 3.07}, "neighbours": {"In": "2 Se at 3.07 Å and 8 In (2 at 3.29, 4 at 3.32 and 2 at 3.43 Å)", "Se": "8 In at 3.07 Å [SeIn₈ cube]"}, "lowest_mixture_of_other_formulas": [{"formula": "In", "share_of_atoms": 0.6}, {"formula": "InSe", "space_group": "R3m", "share_of_atoms": 0.4, "formation_energy_eV_per_atom": -0.654, "structure_is_from": "the Materials Project"}], "energy_above_that_mixture_meV_per_atom": 115}, "notes_on_the_results": {"notes": ["In a separate calculation of its elastic constants at 0 K, a strain lowered the structure's energy, so it came out mechanically unstable. These values are for it undistorted.", "No moments survive from a start with parallel spins."]}, "run_times": {"relaxation_and_ground_state": ["The learned potential PET-MAD, first guess at the structure, which DFT may not use (5 atoms): 14 s on 4 vCPUs (AMD EPYC).", "r²SCAN+rVV10 single point, 3 runs (5 atoms): from 8 s (81 k-points, spin-polarised) to 16 s (320 k-points, spin-polarised, light settings) on 4 vCPUs (AMD EPYC), summing to 32 s.", "r²SCAN+rVV10 relaxation, 2 runs (5 atoms, 6 steps): 8 s (320 k-points) and 9 s (648 k-points) on 16 vCPUs (AMD EPYC).", "r²SCAN+rVV10 single point with band energies (5 atoms, 375 k-points, bands at 214 k-points): 6 s on 16 vCPUs (AMD EPYC).", "Together these used 9.2 vCPU-minutes."]}}